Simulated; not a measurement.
{"material": "amorphous SiO₂/largely crystalline HfO₂ with an oxide layer of 75% Ba and 25% Lu", "family": "dipole layers between amorphous silica and largely crystalline hafnia", "design": {"dopant": "Ba", "codopant": "Lu", "share": 25}, "added_cations_1e14_per_cm2": {"Ba": 5.44, "Lu": 1.81}, "method": "Learned potentials made this structure. NEP89 quenched the two films, and PET-MAD relaxed them, and then, with every mass set to 25 u, melted the middle of the stack at 5000 K, held it at 3200 K for 4.5 ps, cooled it to 1400 K in 9 ps and then to 100 K, and relaxed it. r²SCAN at 500 eV (PAW, Γ point, dipole correction) then relaxed it for up to 12 steps, towards 0.12 eV/Å. Atoms tagged 0 stayed where the potentials put them, and those tagged 2 moved as one body. The undoped stacks' and crystalline oxides' values were calculated beforehand in the DFT code, with the same PAW files. A threshold shift is the vacuum step of a blank, which is the same stack with a layer of HfO₂, less this stack's.", "check_against_measurements": "This method missed its check: for six elements, differences between mean shifts were 0.32 V off, where 0.25 was allowed and predicting no change gives 0.44. That supports a large change's direction, and not its size. The other quantities are unchecked. No measured shift was compared for Ba. No measured shift was compared for Lu.", "limits": "There is no silicon channel, gate metal or fixed charge, and the layer was put at the interface by hand. The potentials have no explicit long-range electrostatics. PET-MAD's energies favour large dipoles more than r²SCAN's do, so it probably exaggerates differences between layers. The slab's free faces can set its gap. The melt's height is fixed by an assumed volume for each oxide, which the added thickness mostly repeats.", "note": "This is one small glass. Its step scatters from glass to glass by 0.6 to 1.2 V, depending on the layer, so only the mean of many is a prediction. A state's shares are as the DFT code divides it among the atoms, and another division would give other shares.", "zero_of_the_shifts": "The blank only adds HfO₂ to HfO₂, which should shift nothing, yet its vacuum step lies 0.26 ± 0.05 V from that of the stack with no layer, for an unknown cause. So the zero of these shifts is unsure by about that much, and those from the blank were mostly more negative than the measured ones.", "threshold_shift_of_all_cells_V": {"mean": -1.091, "standard_error": 0.083, "cells": 128, "mean_from_the_stack_with_no_layer": -0.827}, "r2SCAN": {"vacuum_step_hafnia_less_silica_eV": 0.052, "slab_gap_eV": 4.166, "highest_filled_state_shares": {"Si": 0.0, "O": 0.95, "Hf": 0.05, "Ba": 0.0, "Lu": 0.0}, "lowest_empty_state_shares": {"Si": 0.13, "O": 0.68, "Hf": 0.05, "Ba": 0.11, "Lu": 0.04}, "threshold_shift_V": -2.194, "largest_force_left_eV_per_angstrom": 0.478, "dopants": {"Ba": {"effective_coordination_number": 5.82, "oxygen_bond_angstrom": 2.743, "share_of_its_oxygens_on_Si": 0.35, "share_of_its_oxygens_on_Hf": 0.74}, "Lu": {"effective_coordination_number": 6.15, "oxygen_bond_angstrom": 2.281, "share_of_its_oxygens_on_Si": 0.42, "share_of_its_oxygens_on_Hf": 0.75}}, "Si_O_Si_bridges": 42, "oxygens_on_one_Si": 12, "O_O_bonds": 0}, "structure_from_the_learned_potentials": {"cell_angstrom": [10.5, 10.5, 30.0], "elements": "Si Si O O O Si O Si Si O O Si O O Si O O O O O O Si O O Si Si Si Si O O O Si O O O O Si O Si O O O O O Si O O O Si O O Si O Si O O Si O O O Si O Si O O O O O Si O Si O Hf O Hf O O O O O O O O O Hf Hf Hf Hf O O O O O O O Hf Hf Hf O O O O O Hf Hf O O O O Hf O Hf O O O Hf O Hf Hf O Hf O O Hf O O O O Hf Hf Hf O Hf O O O O O Hf O Hf O O O O O Ba O O O O Ba Ba Ba O Ba Ba O O Lu Lu", "tags": "11010011101110000100101101000010011000100000001101111100010111110011101111111111112121212122211211222122222122221212212212121221212111212111122211111111111111111", "positions_angstrom": [[8.528, 6.191, 12.054], [5.718, 7.544, 9.672], [6.332, 1.3, 5.388], [1.11, 3.419, 11.624], [5.314, 8.679, 8.595], [4.929, 1.329, 6.242], [4.462, 1.54, 12.168], [7.368, 3.645, 10.574], [8.932, 1.086, 11.673], [9.841, 3.925, 7.115], [5.759, 3.437, 10.699], [10.284, 1.054, 14.394], [9.792, 5.4, 12.691], [1.359, 10.039, 5.634], [8.41, 9.022, 7.582], [3.289, 8.158, 5.815], [5.456, 6.79, 6.611], [7.661, 4.986, 11.432], [3.045, 9.826, 7.827], [9.927, 9.384, 7.153], [4.5, 6.624, 10.23], [8.284, 3.799, 7.576], [2.33, 1.351, 10.623], [0.778, 7.957, 18.728], [10.483, 0.13, 6.28], [0.446, 6.076, 13.661], [7.74, 1.018, 6.162], [6.879, 6.454, 7.306], [4.402, 2.863, 6.322], [0.426, 1.409, 7.15], [7.936, 2.218, 11.119], [3.821, 6.833, 6.594], [3.861, 0.31, 5.551], [5.811, 3.375, 13.446], [7.713, 6.883, 13.26], [8.003, 7.577, 6.977], [0.567, 2.962, 7.541], [3.082, 6.84, 8.072], [0.971, 2.206, 10.535], [7.867, 2.301, 7.149], [8.279, 9.181, 9.174], [9.19, 0.723, 5.408], [6.716, 6.516, 8.925], [3.444, 5.372, 5.967], [4.472, 10.071, 8.601], [1.948, 3.514, 6.967], [4.865, 2.521, 16.443], [4.319, 10.363, 10.17], [2.856, 9.693, 6.197], [0.443, 5.362, 15.082], [9.211, 1.477, 13.205], [3.448, 5.801, 9.258], [6.49, 8.265, 10.913], [6.102, 2.6, 17.528], [8.104, 3.951, 9.168], [0.556, 2.949, 9.159], [3.469, 4.04, 6.917], [1.859, 5.679, 12.877], [7.447, 10.14, 6.944], [1.383, 0.941, 14.223], [4.982, 3.113, 12.116], [3.031, 9.799, 12.449], [2.187, 4.626, 11.687], [3.634, 4.052, 12.122], [3.98, 4.497, 8.422], [5.157, 0.792, 7.775], [2.256, 5.365, 10.245], [10.314, 1.126, 10.865], [3.451, 0.456, 11.419], [7.414, 4.981, 6.881], [8.065, 8.743, 10.697], [8.936, 7.414, 11.035], [7.724, 7.658, 20.239], [10.001, 2.25, 15.432], [7.102, 1.063, 20.376], [5.765, 1.508, 18.725], [9.577, 7.959, 20.958], [9.908, 9.979, 14.662], [8.619, 7.723, 18.459], [3.406, 9.274, 15.499], [3.632, 3.29, 18.868], [8.385, 2.085, 19.107], [2.392, 9.67, 24.604], [5.775, 8.008, 20.808], [2.39, 2.986, 23.078], [9.364, 2.039, 17.315], [5.889, 8.235, 23.084], [9.791, 9.364, 18.894], [4.14, 6.832, 22.598], [5.892, 2.83, 20.978], [9.392, 9.666, 24.608], [7.64, 9.354, 22.791], [2.389, 1.61, 24.55], [10.448, 5.359, 19.366], [5.376, 0.145, 20.754], [4.142, 0.321, 24.175], [8.687, 8.31, 14.509], [8.581, 4.222, 19.305], [2.39, 6.86, 24.553], [0.64, 9.354, 22.788], [0.643, 6.833, 22.597], [10.068, 0.171, 17.438], [0.64, 4.104, 22.785], [5.89, 2.987, 23.078], [7.641, 0.32, 24.177], [2.388, 4.419, 24.605], [7.639, 6.834, 22.597], [0.119, 0.017, 20.263], [4.139, 1.583, 22.594], [7.641, 5.57, 24.177], [0.643, 1.582, 22.592], [9.391, 2.986, 23.078], [3.963, 8.281, 18.38], [5.892, 4.415, 24.607], [3.083, 0.316, 19.589], [4.14, 5.57, 24.179], [7.642, 1.582, 22.594], [3.06, 7.597, 16.695], [0.641, 5.57, 24.176], [9.391, 6.857, 24.551], [0.5, 1.853, 20.496], [4.141, 4.104, 22.79], [2.441, 8.232, 20.976], [9.391, 8.236, 23.082], [2.3, 2.712, 20.945], [4.144, 9.356, 22.787], [9.39, 1.606, 24.547], [7.548, 5.697, 20.053], [2.392, 8.236, 23.081], [4.15, 1.872, 20.3], [0.641, 0.321, 24.174], [6.956, 9.178, 14.541], [4.065, 9.106, 20.171], [7.933, 9.835, 19.828], [5.89, 9.664, 24.612], [9.515, 3.136, 20.966], [9.391, 4.417, 24.605], [2.126, 5.572, 17.402], [1.906, 4.302, 18.919], [9.268, 4.174, 17.399], [0.896, 6.919, 20.454], [5.892, 1.604, 24.545], [7.641, 4.104, 22.788], [5.888, 6.855, 24.553], [2.375, 5.549, 20.345], [0.169, 7.675, 13.541], [5.083, 7.836, 13.535], [8.774, 6.964, 15.846], [6.612, 4.001, 18.177], [0.727, 2.563, 18.549], [1.22, 7.958, 16.056], [4.992, 5.355, 20.294], [5.953, 0.965, 14.621], [8.087, 4.499, 15.061], [4.078, 6.505, 15.429], [3.188, 4.255, 15.209], [2.577, 0.759, 17.172], [7.408, 2.044, 16.586], [8.338, 10.052, 11.622], [1.626, 9.284, 14.22], [10.426, 6.454, 17.131]]}, "structure_after_r2SCAN": {"cell_angstrom": [10.5, 10.5, 30.0], "elements": "Si Si O O O Si O Si Si O O Si O O Si O O O O O O Si O O Si Si Si Si O O O Si O O O O Si O Si O O O O O Si O O O Si O O Si O Si O O Si O O O Si O Si O O O O O Si O Si O Hf O Hf O O O O O O O O O Hf Hf Hf Hf O O O O O O O Hf Hf Hf O O O O O Hf Hf O O O O Hf O Hf O O O Hf O Hf Hf O Hf O O Hf O O O O Hf Hf Hf O Hf O O O O O Hf O Hf O O O O O Ba O O O O Ba Ba Ba O Ba Ba O O Lu Lu", "tags": "11010011101110000100101101000010011000100000001101111100010111110011101111111111112121212122211211222122222122221212212212121221212111212111122211111111111111111", "positions_angstrom": [[8.538, 6.27, 12.133], [5.734, 7.553, 9.68], [6.332, 1.3, 5.388], [1.072, 3.5, 11.624], [5.314, 8.679, 8.595], [4.929, 1.329, 6.242], [4.514, 1.612, 12.142], [7.405, 3.7, 10.616], [8.969, 1.153, 11.711], [9.841, 3.925, 7.115], [5.79, 3.547, 10.743], [10.354, 1.293, 14.438], [9.829, 5.57, 12.793], [1.359, 10.039, 5.634], [8.41, 9.022, 7.582], [3.289, 8.158, 5.815], [5.456, 6.79, 6.611], [7.741, 5.042, 11.463], [3.045, 9.826, 7.827], [9.927, 9.384, 7.153], [4.512, 6.634, 10.223], [8.284, 3.799, 7.576], [2.368, 1.461, 10.605], [0.462, 8.556, 18.693], [10.483, 0.13, 6.28], [0.5, 6.305, 13.669], [7.74, 1.018, 6.162], [6.879, 6.454, 7.306], [4.402, 2.863, 6.322], [0.426, 1.409, 7.15], [7.941, 2.246, 11.131], [3.821, 6.833, 6.594], [3.861, 0.31, 5.551], [5.741, 3.485, 13.502], [7.716, 7.058, 13.289], [8.003, 7.577, 6.977], [0.567, 2.962, 7.541], [3.082, 6.84, 8.072], [0.978, 2.265, 10.558], [7.867, 2.301, 7.149], [8.279, 9.181, 9.174], [9.19, 0.723, 5.408], [6.716, 6.516, 8.925], [3.444, 5.372, 5.967], [4.472, 10.071, 8.601], [1.948, 3.514, 6.967], [4.823, 3.166, 16.486], [4.32, 10.402, 10.155], [2.856, 9.693, 6.197], [0.607, 5.781, 15.16], [9.306, 1.601, 13.211], [3.451, 5.809, 9.265], [6.501, 8.307, 10.906], [5.988, 3.151, 17.595], [8.104, 3.951, 9.168], [0.556, 2.949, 9.159], [3.469, 4.04, 6.917], [1.878, 5.785, 12.869], [7.447, 10.14, 6.944], [1.453, 1.171, 14.233], [4.982, 3.204, 12.145], [3.044, 9.908, 12.411], [2.164, 4.698, 11.696], [3.605, 4.093, 12.076], [3.98, 4.497, 8.422], [5.157, 0.792, 7.775], [2.237, 5.415, 10.235], [10.342, 1.162, 10.876], [3.487, 0.564, 11.396], [7.414, 4.981, 6.881], [8.084, 8.786, 10.716], [8.95, 7.465, 11.065], [7.488, 8.18, 20.351], [10.07, 2.473, 15.483], [6.922, 1.706, 20.453], [5.636, 2.091, 18.785], [9.378, 8.594, 20.959], [10.004, 10.212, 14.762], [8.179, 8.341, 18.526], [3.593, 9.452, 15.338], [3.588, 4.014, 18.987], [8.287, 2.646, 19.149], [2.181, 10.328, 24.629], [5.559, 8.606, 20.85], [2.179, 3.644, 23.104], [9.241, 2.615, 17.296], [5.678, 8.893, 23.109], [9.409, 9.913, 18.959], [3.929, 7.489, 22.623], [5.689, 3.46, 21.01], [9.18, 10.324, 24.634], [7.428, 10.011, 22.817], [2.178, 2.268, 24.576], [10.288, 5.975, 19.314], [5.198, 0.764, 20.819], [3.931, 0.978, 24.201], [8.72, 8.627, 14.43], [8.462, 4.814, 19.316], [2.179, 7.518, 24.579], [0.429, 10.011, 22.814], [0.432, 7.49, 22.622], [9.726, 0.668, 17.48], [0.429, 4.761, 22.811], [5.679, 3.645, 23.104], [7.43, 0.977, 24.202], [2.177, 5.076, 24.63], [7.427, 7.491, 22.623], [0.045, 0.602, 20.109], [3.928, 2.24, 22.62], [7.43, 6.228, 24.202], [0.432, 2.239, 22.618], [9.179, 3.644, 23.103], [3.772, 8.878, 18.377], [5.68, 5.072, 24.633], [2.969, 0.91, 19.568], [3.929, 6.228, 24.204], [7.43, 2.24, 22.619], [3.229, 7.904, 16.662], [0.43, 6.227, 24.201], [9.18, 7.515, 24.576], [0.272, 2.433, 20.514], [3.93, 4.762, 22.816], [2.231, 8.888, 20.966], [9.179, 8.894, 23.108], [2.074, 3.327, 20.922], [3.932, 10.014, 22.812], [9.179, 2.264, 24.572], [7.388, 6.219, 20.143], [2.18, 8.894, 23.106], [3.969, 2.479, 20.31], [0.43, 0.978, 24.2], [7.01, 9.52, 14.414], [3.906, 9.718, 20.202], [7.722, 10.459, 20.01], [5.679, 10.322, 24.638], [9.326, 3.781, 20.997], [9.18, 5.074, 24.631], [2.131, 6.081, 17.486], [1.79, 4.843, 19.04], [9.125, 4.724, 17.355], [0.696, 7.564, 20.454], [5.68, 2.262, 24.571], [7.43, 4.762, 22.814], [5.676, 7.513, 24.579], [2.156, 6.186, 20.412], [0.248, 7.91, 13.506], [5.094, 8.156, 13.473], [8.746, 7.444, 15.89], [6.532, 4.573, 18.191], [0.562, 3.147, 18.581], [1.379, 8.379, 16.112], [4.793, 5.962, 20.369], [5.756, 1.21, 14.917], [7.264, 5.23, 15.497], [4.328, 6.704, 15.519], [3.003, 4.51, 15.374], [1.794, 0.48, 17.435], [7.28, 2.562, 16.649], [8.39, 10.096, 11.637], [1.71, 9.527, 14.192], [10.449, 6.892, 17.081]]}, "run_times": ["melt and quench of 2 cells with the learned potential PET-MAD, 64 runs (161 atoms): 1,954 to 5,116 s each on 4 vCPUs (AMD EPYC, Intel Xeon).", "r²SCAN relaxation, 128 runs (161 atoms): 110 to 1,022 s each on 16 vCPUs (AMD EPYC, Intel Xeon).", "HSE06 single point, 4 runs (161 atoms): 421 to 685 s each on 16 vCPUs (AMD EPYC, Intel Xeon)."]}